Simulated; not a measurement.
{"formula": "SrBi2B4O10", "space_group": "P-1", "property": "Seebeck coefficient against doping and temperature", "of": {"carriers": "holes"}, "method": {"name": "Boltzmann equation at a constant relaxation time, on HSE06's bands with spin–orbit coupling, as our own script fitted them to its levels and r²SCAN's", "program": "The DFT code and BoltzTraP2 26.3.1", "known_error": "In our only tests with gaps over 1 eV in r²SCAN, on three oxides and TiCoSb, whose gaps reach 2.2 eV, it fell short of all 14 measured coefficients, typically by a third. Our checks add no k-points between the lines that a note describes, so a value can occasionally be off by several times what they show, above all where many bands cross near an edge, as in a supercell."}, "notes": ["Each mass is that of one parabolic band with as many holes and the same conductivity or Seebeck coefficient.", "The values without an axis are for grains of all orientations side by side. In so low a symmetry the axes are the conductivity's principal ones, which are found anew at each doping and temperature.", "While one sign of carrier conducts, the coefficient depends on how the relaxation time changes with energy, and not on its length. The second set of values has scattering in proportion to the density of states, which in doped crystals missed measurements by more, nearly always falling short, and sometimes had the wrong sign.", "The highest power factor is sought among the dopings of 10¹⁷ to 10²¹ per cm³ that give the coefficient the carriers' own sign, and leave the Fermi level within 0.5 eV of the gap.", "Doping only moves the Fermi level in the static crystal's bands, which is crude at 10²¹ per cm³. Phonon drag and polarons are left out, and whether the crystal can be so doped or so heated isn't calculated.", "The remaining notes are on the crystal's structure and ground state.", "With spin–orbit coupling a gap in r²SCAN is usually too narrow, so it needn't be nearer the real one than the gap without."], "structure": {"cell": {"a": 6.814, "b": 6.896, "c": 9.823, "alpha": 96.16, "beta": 109.12, "gamma": 101.61}, "sites": [["Sr", "2i", 0.0344, 0.3488, 0.166], ["Bi", "2i", 0.2653, 0.8613, 0.3361], ["Bi", "2i", 0.3017, 0.4775, 0.5978], ["B", "2i", 0.1542, 0.8921, 0.6326], ["B", "2i", 0.2005, 0.1998, 0.8248], ["B", "2i", 0.3975, 0.7042, 0.073], ["B", "2i", 0.4136, 0.2498, 0.0956], ["O", "2i", 0.0595, 0.317, 0.7493], ["O", "2i", 0.0824, 0.6842, 0.6056], ["O", "2i", 0.1149, 0.985, 0.7516], ["O", "2i", 0.211, 0.6681, 0.0947], ["O", "2i", 0.2202, 0.2085, 0.982], ["O", "2i", 0.2513, 0.9941, 0.5517], ["O", "2i", 0.3553, 0.6073, 0.4142], ["O", "2i", 0.3964, 0.7269, 0.933], ["O", "2i", 0.4125, 0.2799, 0.8176], ["O", "2i", 0.4226, 0.2774, 0.2363]], "relaxed_in": "r²SCAN", "starting_structure": "a calculated one from the Materials Project"}, "values": {"net_doping_per_cm3": [1e+18, 1e+19, 1e+20, 1e+21], "seebeck_coefficient_microvolt_per_K": {"300 K": [705, 506, 308, 110], "600 K": [740, 542, 343, 137], "900 K": [765, 566, 368, 166]}, "seebeck_coefficient_with_scattering_by_density_of_states_microvolt_per_K": {"300 K": [669, 471, 277, 103], "600 K": [741, 543, 345, 151], "900 K": [781, 582, 384, 189]}, "seebeck_coefficient_by_axis_microvolt_per_K": {"best conducting": {"300 K": [705, 506, 308, 110], "600 K": [738, 540, 341, 134], "900 K": [762, 564, 365, 163]}, "second": {"300 K": [701, 503, 304, 104], "600 K": [737, 539, 340, 138], "900 K": [772, 573, 375, 181]}, "third": {"300 K": [710, 512, 314, 121], "600 K": [750, 551, 352, 143], "900 K": [763, 564, 365, 154]}}, "conductivity_over_relaxation_time_1e18_per_ohm_m_s": {"300 K": [0.0083, 0.083, 0.82, 6.9], "600 K": [0.0057, 0.057, 0.56, 4.8], "900 K": [0.0044, 0.044, 0.44, 3.8]}, "conductivity_over_relaxation_time_by_axis_1e18_per_ohm_m_s": {"best conducting": {"300 K": [0.013, 0.13, 1.3, 11], "600 K": [0.0089, 0.089, 0.88, 7.5], "900 K": [0.0068, 0.068, 0.67, 5.9]}, "second": {"300 K": [0.0069, 0.069, 0.68, 5.6], "600 K": [0.0046, 0.046, 0.45, 3.8], "900 K": [0.0036, 0.036, 0.35, 3.2]}, "third": {"300 K": [0.0049, 0.049, 0.48, 4.2], "600 K": [0.0036, 0.036, 0.36, 3.1], "900 K": [0.0029, 0.029, 0.28, 2.5]}}, "fermi_level_below_the_valence_band_top_eV": {"300 K": [-0.15, -0.09, -0.03, 0.04], "600 K": [-0.36, -0.24, -0.12, 0.02], "900 K": [-0.58, -0.4, -0.22, -0.02]}, "conductivity_mass_in_electron_masses": {"300 K": [3.4, 3.4, 3.5, 4.1], "600 K": [4.9, 4.9, 5.0, 5.8], "900 K": [6.4, 6.4, 6.5, 7.3]}, "seebeck_mass_in_electron_masses": {"300 K": [5.1, 5.1, 5.1, 4.1], "600 K": [3.4, 3.4, 3.3, 2.7], "900 K": [2.7, 2.7, 2.7, 2.4]}, "highest_power_factor_over_relaxation_time_1e10_W_per_m_K2_s": {"300 K": 11, "600 K": 11, "900 K": 11}, "doping_at_that_power_factor_per_cm3": {"300 K": 4e+20, "600 K": 5e+20, "900 K": 7e+20}, "seebeck_coefficient_at_that_power_factor_microvolt_per_K": {"300 K": 184, "600 K": 201, "900 K": 196}, "gap_of_these_bands_eV": 4.35}, "ground_state": {"method": "r²SCAN", "program": "dft", "energy_above_hull_meV_per_atom": 0, "magnetic_order": "none"}, "notes_on_the_results": {"notes": ["The bands are r²SCAN's, corrected by a fit to HSE06's own levels at 37 k-points. Near the edges the fit misses a point that is left out of it by about 2 meV, on average.", "The bands have a gap of 4.35 eV, against a gap of 3.59 eV in r²SCAN with spin–orbit coupling.", "Within 0.3 eV of their top, the valence bands have maxima at a point near k = (0.33, 0.32, −0.12) (2 valleys), at Γ (one valley, 0.01 eV lower), at a point near k = (−0.17, 0.05, 0.56) (2 valleys, 0.19 eV lower) and at the zone-boundary point k = (0, 0.5, −0.5) (one valley, 0.24 eV lower). Here k is in the reciprocal axes of the conventional cell. Valleys with a barrier of under 15 meV between them count as one. Where two bands cross, the interpolation can make the crossing look like a valley.", "The sums count the calculated bands' states within 1.2 eV of the band edges, with BoltzTraP2's limit on the Fermi function's argument (fd._FD_XMAX) set to 60. For the second set, our script finds the mean squared velocity at each energy in bins of 0.005 meV, on up to eight randomly shifted k-meshes.", "BoltzTraP2 interpolated the bands from 699 k-points that symmetry leaves distinct, and misses further points near the edges by about 1 meV. The crystal's lattice planes lie up to 9.1 Å apart, so each k-point near a band edge was put on a line of 16 across the zone, at right angles to those planes. As a check, the sums were repeated with lines of half as many, and with a Fourier series that is smoother from one line to the next, each time with other random shifts. That changes the given tables of Seebeck coefficients and conductivities by 1% or less, with a coefficient's size taken as at least 86 μV/K and at most 500.", "The remaining notes are on the crystal's structure and ground state.", "Without spin–orbit coupling, a wide gap in r²SCAN of an oxide of Bi is typically within about 10% of the measured edge of absorption."]}, "run_times": {"this_property": ["r²SCAN+SOC single point with band energies, 5 runs (34 atoms, 24 k-points): from 25 s (bands at 7 k-points) to 79 s (bands at 61 k-points) on 16 vCPUs (AMD EPYC), summing to 4.8 min.", "Gaussian-process model of a hybrid's correction to the bands, 3 runs: 2 s each on 4 vCPUs (AMD EPYC), summing to 6 s.", "HSE06+SOC single point with band energies, 5 runs (34 atoms, 12 k-points, bands at 6 k-points, light settings): 92 s to 2.3 min each on 32 vCPUs (AMD EPYC), summing to 8.7 min.", "r²SCAN+SOC single point with band energies, 8 runs (34 atoms, 24 k-points): from 92 s (bands at 66 k-points) to 5.2 min (bands at 67 k-points) on 16 vCPUs (Intel Xeon), summing to 21 min.", "BoltzTraP2, band interpolation and Boltzmann transport, 3 runs (34 atoms, 11 bands): from 20 s (351 irreducible k-points) to 31 s (699 irreducible k-points) on 4 vCPUs (AMD EPYC), summing to 79 s.", "BoltzTraP2, band interpolation and search for valleys (34 atoms, 11 bands, 171 irreducible k-points): 4 s on 4 vCPUs (AMD EPYC).", "Together these used 12 vCPU-hours."]}}